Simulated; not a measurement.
{"formula": "Sb16Se21S3", "space_group": "P-1", "property": "vacancy", "of": {"defect": "Sb vacancy", "site": ["Sb", "2i", 0.2123, 0.8844, 0.9696], "charge": 0}, "method": {"name": "r²SCAN+rVV10 supercell, relaxed in a fixed cell", "program": "dft", "known_error": "In 25 pure metals the vacancy's energy was 0.3 eV from the measured one on average and up to 1.1 eV off, and five vacancies other than O's in compounds with a gap were 0.2 to 1.1 eV too low; no alloy or metallic compound was checked, and of magnetic compounds only two oxides, whose O vacancies were 0.3 and 0.9 eV too high."}, "notes": ["It is in a supercell of 80 atoms that repeats every 14.0 Å.", "In the compound the chemical potential of Sb is at most its element's, and wherever it is lower, the vacancy costs less by as much.", "This functional tends to spread holes that may really be localised, with a distortion and a deep level, and no starting structure was made to localise a single one.", "Only the neutral defect was calculated, though in a crystal with a gap a charged one may cost less.", "An element's sites are numbered in the order in which the structure lists them.", "The values leave out spin–orbit coupling.", "The remaining notes are on the crystal's structure and ground state.", "Without spin–orbit coupling, a narrow gap in r²SCAN+rVV10 of a compound of Sb, Te, Hg or Tl can be too wide as well as too narrow."], "structure": {"cell": {"a": 14.046, "b": 14.048, "c": 14.379, "alpha": 108.29, "beta": 108.12, "gamma": 111.15}, "sites": [["Sb", "2i", 0.0374, 0.3669, 0.0291], ["Sb", "2i", 0.1047, 0.6399, 0.361], ["Sb", "2i", 0.1174, 0.1548, 0.1432], ["Sb", "2i", 0.1166, 0.2883, 0.5305], ["Sb", "2i", 0.1318, 0.0984, 0.8561], ["Sb", "2i", 0.1358, 0.9582, 0.4696], ["Sb", "2i", 0.155, 0.6147, 0.6472], ["Sb", "2i", 0.2123, 0.8844, 0.9696], ["Sb", "2i", 0.2896, 0.6173, 0.032], ["Sb", "2i", 0.3429, 0.8817, 0.358], ["Sb", "2i", 0.3628, 0.3984, 0.1414], ["Sb", "2i", 0.3682, 0.5397, 0.5307], ["Sb", "2i", 0.3833, 0.2131, 0.4689], ["Sb", "2i", 0.3842, 0.3445, 0.8531], ["Sb", "2i", 0.4035, 0.8698, 0.6456], ["Sb", "2i", 0.4604, 0.133, 0.97], ["Se", "2i", 0.0305, 0.9, 0.054], ["Se", "2i", 0.053, 0.8621, 0.7908], ["Se", "2i", 0.0972, 0.1549, 0.6286], ["Se", "2i", 0.0987, 0.6536, 0.8735], ["Se", "2i", 0.1016, 0.4743, 0.447], ["Se", "2i", 0.1381, 0.4453, 0.7101], ["Se", "2i", 0.148, 0.7811, 0.5556], ["Se", "2i", 0.1538, 0.0962, 0.3726], ["Se", "2i", 0.1534, 0.6006, 0.1298], ["Se", "2i", 0.1952, 0.3899, 0.2097], ["Se", "2i", 0.2206, 0.3514, 0.9453], ["Se", "2i", 0.3025, 0.1098, 0.7896], ["Se", "2i", 0.3459, 0.8998, 0.871], ["Se", "2i", 0.3509, 0.4056, 0.6268], ["Se", "2i", 0.3623, 0.0532, 0.2909], ["Se", "2i", 0.3904, 0.6977, 0.7104], ["Se", "2i", 0.3989, 0.3458, 0.369], ["Se", "2i", 0.4028, 0.0328, 0.5559], ["Se", "2i", 0.4059, 0.8506, 0.1272], ["Se", "2i", 0.4451, 0.638, 0.2116], ["Se", "2i", 0.4721, 0.6016, 0.9486], ["S", "2i", 0.1203, 0.8086, 0.3025], ["S", "2i", 0.2683, 0.1525, 0.0448], ["S", "2i", 0.3462, 0.7323, 0.4548]], "relaxed_in": "r²SCAN+rVV10", "starting_structure": "an ordered model of a disordered alloy, made by putting other elements into a structure from the Materials Project or the Crystallography Open Database and relaxing it with the learned potential PET-OMat"}, "values": {"formation_energy_with_its_atom_put_in_its_element_eV": 2.11, "the_same_with_no_atom_moved_eV": 3.37, "element_as": "rhombohedral Sb (space group R-3m)", "change_of_net_moment_muB": null}, "ground_state": {"method": "r²SCAN+rVV10", "program": "dft", "energy_above_hull_meV_per_atom": 2, "magnetic_order": "none"}, "notes_on_the_results": {"notes": ["Of the sites that DFT relaxed, the cheapest is Sb8.", "Relaxing moves the nearest atoms: 3 Se by between 1.48 Å inwards and 0.40 Å outwards. The distances that shorten by 0.4 Å or more, to under 3.6 Å, are 1 Se–Se from 3.69 to 2.38 Å, 1 S–Sb from 3.27 to 2.53 Å, 2 Sb–Se from 3.25 to 2.79 Å, 2 Se–Se from 3.90 to 3.41 Å and 1 S–Se from 4.35 to 3.54 Å. One further Sb atom moves by 0.9 Å.", "It has no moment in this cell, where both spins share an odd number of electrons equally, though a lone vacancy would have at least one unpaired. The crystal's gap in r²SCAN+rVV10 is 1.16 eV, and the vacancy leaves 1.0 holes in the valence band or near it. Electrons or holes crowd the band of so small a cell, and an estimate of that, 0.03 eV, has been taken off the energy.", "One Se lies 8.4 Å away, about as far as the supercell reaches, yet its bond to one Sb, which is 7.0 Å from the defect, goes from 2.83 to 2.96 Å. So the distortion may be that of the defect and its copies together, and a lone one's may differ. A learned potential (PET-OMat) gave DFT its first guesses. It also pushed the atoms around this vacancy to look for other minima, and the lowest that it reached in that way led DFT to the form that counts. Such a search can miss a still lower one. 12 further starting structures for DFT, on three of the sites, had a new bond between two of the vacancy's anions. Those gave no clearly lower form. Also relaxed: Sb16 from a pushed guess, 0.01 eV higher (its largest move is Se's 1.61 Å and its shortest new contact is Se–Se at 2.37 Å); Sb11 from a pushed guess, 0.03 eV higher (its largest move is Se's 1.37 Å and its shortest new contact is Se–Se at 2.36 Å); Sb3 from a pushed guess, 0.04 eV higher (its largest move is Se's 1.36 Å and its shortest new contact is Se–Se at 2.36 Å); Sb10, 0.06 eV higher; Sb12 from a pushed guess, 0.06 eV higher; Sb4 from a pushed guess, 0.07 eV higher; Sb14, 0.07 eV higher; Sb2, 0.08 eV higher; Sb9 from a pushed guess, 0.08 eV higher; Sb1 from a pushed guess, 0.10 eV higher; Sb7, 0.10 eV higher; Sb3 from its first guess, 0.11 eV higher; and 22 more."]}, "run_times": {"this_property": ["The learned potential PET-OMat, relaxations of a supercell with a vacancy (79 atoms, 16 defect positions): 5.8 min on 16 vCPUs (AMD EPYC).", "r²SCAN+rVV10 relaxation in a fixed cell, 61 runs (8 k-points): from 2.2 min (79 atoms, 6 steps) to 10 min (79 atoms, spin-polarised, 13 steps) on 16 vCPUs, summing to 4.6 h.", "r²SCAN+rVV10 single point, 148 runs (8 k-points): from 63 s (80 atoms) to 5.5 min (79 atoms, spin-polarised) on 16 vCPUs, summing to 6.7 h.", "Together these used 183 vCPU-hours.", "Its runs, timed or not, include those on the perfect crystal, but not any shared ones behind its element's energy."]}}